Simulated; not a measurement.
{"formula": "NbSe2", "space_group": "P6_3/mmc", "property": "magnetic ground state among collinear orders", "method": {"name": "r²SCAN+rVV10", "program": "dft", "known_error": "On metals with no moment on V to Ni or in an f shell in our tests, it told rightly whether a magnet has a net moment or is an antiferromagnet in 4 of 7, gave moments to 7 of 18 that have no magnetic order, and made weak magnets' moments several times too large. Its competing phases and elements may have used one too. Put on one zero, their energies agreed within 0.13 meV per atom in nine of ten, but about one magnetic run in fifty ended in another state."}, "notes": ["The moments are spins alone, and a site's is that within a sphere whose radius is about 0.4 of its atom's shortest bond.", "A label such as Nb1 counts that element's sites, in the structure's order.", "r²SCAN+rVV10 can give a metal moments that are too large, or that the real one lacks, and can choose the wrong order."], "caution": "Some of these results are doubtful; see the notes after them.", "structure": {"cell": {"a": 3.481, "c": 25.187}, "sites": [["Nb", "2a", 0, 0, 0], ["Nb", "2b", 0, 0, 0.25], ["Se", "4f", "1/3", "2/3", 0.0655], ["Se", "4f", "1/3", "2/3", 0.6842]], "relaxed_in": "r²SCAN+rVV10", "starting_structure": "a calculated one from the Materials Project"}, "values": {"magnetic_order": "antiferromagnetic", "kind_of_order_is_decided_in_this_method": true, "net_moment_μB_per_formula_unit": 0.0, "site_moments_μB": {"Nb1": [0.03, -0.03], "Nb2": [0.44, -0.44, 0.2, -0.2]}, "list_of_orders": [{"order": "the ground state's order (spins opposed in 1/3 of the Nb2–Nb2 pairs at 3.48 Å and none at 12.63 Å)", "energy_meV_per_magnetic_atom": -3.5}, {"order": "parallel spins (0.5 μB on Nb)", "energy_meV_per_magnetic_atom": 0}, {"order": "spins opposed in none of the Nb2–Nb2 pairs at 3.48 Å and half at 12.63 Å (0.5 μB on Nb)", "energy_meV_per_magnetic_atom": 0.1}, {"order": "spins opposed in none of the Nb2–Nb2 pairs at 3.48 Å and all at 12.63 Å (0.5 μB on Nb)", "energy_meV_per_magnetic_atom": 2.0}]}, "ground_state": {"method": "r²SCAN+rVV10", "program": "dft", "energy_above_hull_meV_per_atom": 21}, "notes_on_the_results": {"notes": ["By their coarse meshes of k-points, the list's energies can be several meV off.", "The crystal lies 21 meV per atom above another structure of this formula, a measured one (COD 1539310) in space group P6_3/mmc too but with its atoms arranged differently.", "Spins are parallel out to 3.48 Å, and opposed in all of the Nb2–Nb2 pairs at 6.03 Å and in 2/3 at 6.96 Å. That leaves out the Nb atoms with smaller moments. The spins form (100) layers 3.0 Å apart, two up and two down.", "This is the lowest state found from 13 collinear starts. The list's distances and energies, per magnetic atom, are from rougher runs with fewer k-points, on the structure relaxed from parallel spins. With the two compared states relaxed and with the full k-points, this state lies 5.0 meV per magnetic atom below parallel spins. The list leaves out further states, from +38 up. The atoms that count as magnetic here are 1/4 of the Nb.", "In its magnetic order, a distortion shifts atoms by up to 0.01 Å, which is averaged out in the structure that is given."]}}